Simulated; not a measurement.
{"formula": "NaBa4B3N6", "space_group": "Im-3m", "property": "orbital make-up of the electronic states", "method": {"name": "r²SCAN, with Löwdin's projections of the states", "program": "our DFT code", "known_error": "In our tests on 61 crystals, our DFT code and VASP agreed within 0.05 eV on a centre and 1 point on a share nine times in ten, but another choice of orbitals often changes a share by 10 to 60% of itself, and typically moves a centre by 0.1 eV, or by 0.3 for an early metal's d and 0.7 for a metal's p."}, "notes": ["Our DFT code projects the states on free atoms' orbitals, made orthogonal by Löwdin's method, and our own script averages over energy, so counts and shares are approximate.", "A shell's centre is the mean energy of the middle 80% of its filled states, over all its element's atoms, and its marks are the means around their 10% and 90% points. Its count includes its share of the bonds, so a formally empty shell has one too.", "What a shell has below the lowest energy that is counted, as in the 2s bands of N, O and F, is left out, so its count can be short.", "Energies are from the valence-band top, and states are counted down to −12 eV, or −17 for Ba 5p. A shell may have gaps between its marks, so its centre is a mean and needn't be a level. Weight in a distant band can pull a mark far out, and the centre too.", "The shares of the highest filled and the lowest empty state are means over any states that are degenerate with them. Those within 0.3 eV can differ, since a flatter band nearby can outweigh that state.", "The rest of the states lies in shells that aren't named, such as most elements' outer s, or in no orbital, as between the atoms. At the lowest empty state it is so large that the named shells are a poor description. Most metals' empty p shells aren't projected on, so their neighbours' counts and shares take in part of that weight.", "The empty d shell of Ba is projected on for the shares, and not for the counts.", "The d shell of Ba is wide enough to take in part of the neighbours' states, so its weight in the filled states can be too high.", "These states are calculated without spin–orbit coupling, which would split Ba 5p.", "The remaining notes are on the crystal's structure and ground state.", "The gap in r²SCAN is typically 20 to 30% too narrow, by our tests."], "values": {"filled_shells": {"Ba 5p": {"electrons_per_atom": 6.0, "centre_eV": -11.92, "lower_mark_eV": -12.7, "upper_mark_eV": -11.3}, "B 2p": {"electrons_per_atom": 1.6, "centre_eV": -2.92, "lower_mark_eV": -4.3, "upper_mark_eV": -2.5}, "N 2p": {"electrons_per_atom": 4.5, "centre_eV": -2.17, "lower_mark_eV": -4.0, "upper_mark_eV": -0.4}}, "shares_within_0.3_eV_of_the_valence_band_top_percent": {"N 2p": 89, "Ba 5d": 4, "the rest": 6}, "shares_within_0.3_eV_of_the_conduction_band_bottom_percent": {"Ba 5d": 82, "N 2p": 6, "B 2p": 1, "the rest": 10}, "shares_of_the_highest_filled_state_percent": {"N 2p": 93, "the rest": 7}, "shares_of_the_lowest_empty_state_percent": {"Ba 5d": 23, "N 2p": 7, "the rest": 70}}, "structure": {"cell": {"a": 7.913}, "sites": [["Na", "2a", 0, 0, 0], ["Ba", "8c", 0.25, 0.25, 0.25], ["B", "6b", 0, 0.5, 0.5], ["N", "12e", 0.3297, 0, 0]], "relaxed_in": "r²SCAN", "starting_structure": "a measured one from the Crystallography Open Database"}, "ground_state": {"method": "r²SCAN", "program": "our DFT code", "energy_above_hull_meV_per_atom": 0, "magnetic_order": "none"}, "notes_on_the_results": {"notes": ["The highest energy at which Ba 5p holds most of the states is −11.48 eV, and the next band begins 6.50 eV above that."]}, "run_times": {"this_property": ["Our DFT code, r²SCAN single point with density of states, 2 runs (14 atoms, 5×5×5 k-mesh, 10×10×10 k-mesh for the density of states): 9 to 10 s each on 16 vCPUs (AMD EPYC).", "Of these, the runs added for the analysis of the shells (methods run: r²SCAN) used 2.4 vCPU-minutes.", "Of these, the runs added for the analysis of the band edges (methods run: r²SCAN) used 2.7 vCPU-minutes.", "A calculation may also rest on runs that weren't added for it."]}}